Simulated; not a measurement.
{"film": "amorphous In–Ga oxide (In:Ga = 1:5)", "defect": "an oxygen vacancy", "method": "Plane-wave PAW DFT in VASP 6.6.1, with the potentials In_d, Ga_d_GW, Zn, O and H, at 450 eV, in a periodic amorphous cell of about 72 metal atoms, made self-consistent at the one k-point (¼, ¼, ¼). Each run begins with a rough one in PBEsol, which in a charged cell gives a BRMIX warning, as it starts from neutral atoms. Every run is a single point at a structure that r²SCAN relaxed in our DFT code, in a cell that a learned potential had quenched. A defect's structure is a minimum from a search about one site. It needn't be the lowest there, nor its charge the stable one. The cell has one defect for about 100 O, and a uniform background cancels any charge. Its O are matched to the perfect film's by the least movement, which also names any vacant site, and a distance from the defect is from the nearest of that site and its H. r²SCAN and LAK are meta-GGAs, and HSE06 is a screened hybrid. A shift is a core electron's binding energy, as XPS sees it, less its element's mean in the perfect cell. An initial-state shift has no hole, and is that of the depth of r²SCAN's 1s level, for the metals too. A shift with the hole comes from the cost in total energy of taking an electron from one atom's O 1s, In 3d, Ga 2p or Zn 2p shell and out of the cell, while the valence electrons relax, without spin, and the atoms and the other core electrons are held. That cost less the 1s level's depth is set against its mean over eight O, or two atoms of that metal, drawn at random from the perfect cell, and the difference is added to the initial-state shift. A defect's cell is aligned with the perfect one on the levels of the half of the atoms that lie furthest from the defect. The atoms described are any hydroxyl's O, the nearest metal to any H on metal and, where electrons are trapped, the nearby metal or pair of metals whose spheres gain most s electrons in r²SCAN. Beside an H, those must also match the metals that hold the electrons in our DFT code. If that leaves no O or no metal, the most changed one is added, which is that within 4 Å whose 1s level the defect moves most, up or down. In, Ga and Zn count as bonded to O within 2.65, 2.35 and 2.5 Å, and to H within 2.45, 2.2 and 2.25, and H to O within 1.3.", "film's_making": "The film is modelled by 8 cubic, periodic and stoichiometric cells of 180 atoms, with no surface and no hydrogen of their own. A learned potential cooled each from a melt, at 10 K/ps from 1,900 to 700 K, at no pressure. r²SCAN relaxed the cells to zero pressure, though a cube keeps a shear stress of about 1 GPa, and aged them: it put a vacancy (neutral, and +2) or a proton at each O, or a hydride beside each metal atom, relaxed, undid that and relaxed again, and kept any form that was over 0.04 eV lower with no O–O or metal–metal bond. A wider search can still find lower ones. A sputtered or ALD film isn't made so, and its structure may differ.", "known_errors": "An initial-state shift can have the wrong sign beside a defect: in our first 450 or so defects, r²SCAN's hole added 0.4 to 1.0 eV at a hydroxyl, and took 0.3 to 1.0 eV from a metal with trapped electrons, 0.2 ± 0.1 from a hydride's metal and 0.1 ± 0.2 from an O beside a vacancy. Beside a charged defect that was alone, with no free carriers, the shifts would be roughly 0.2 eV higher for each positive charge and lower for each negative one, which can be 100% of them, and that isn't added. The few drawn atoms leave the zero of the shifts with a hole unsure by about 0.04 eV, or 8% of a shift of 0.5 eV. In five defects' cells, a cutoff of 600 eV or four k-points moved r²SCAN's shifts by at most 0.01 eV, or 2% of their mean size. Between gases, such shifts were within about 5% of those of PySCF with all electrons, though each metal had only two or three gases. No larger cell was tried, and no second code has repeated a film.", "lab_check": "Against hydroxyls' measured O 1s shifts in eight crystalline hydroxides and oxyhydroxides, r²SCAN's were 14% (0.16 eV) off on average, mostly too small, which passes our bar of 25%. LAK's and HSE06's were 12% off. In amorphous InGaZnO₄, ZnGa₂O₄ and ZnAl₂O₄, seven separations of O 1s from a metal's line, less the same in that metal's own oxide, were 92% (0.23 eV) off in r²SCAN, which misses that bar, though the sources themselves scatter by 0.1 to 0.3 eV. The shifts of metal–metal bonds in GaSe and InSe had the right sign and were 33% too small, but are too few for a test. No shift at a vacancy or a hydride was checked.", "series": "XPS shifts: oxygen vacancies in amorphous In–Ga oxide (In:Ga = 1:5)", "cell": {"name": "cell 5, site 147", "atoms_with_no_defect": "In12 Ga60 O108", "side_Å": 12.96, "film's_density_g/cm³": 5.5}, "charge": "0", "metals_about_the_vacant_site_in_the_perfect_film": "Ga3", "atoms_within_4_Å_of_the_defect_or_described_below,_by_their_numbers_in_this_cell,_xyz_in_Å": "the vacant site: 0.00 0.00 0.00; Ga 36: 0.60 -0.62 1.16; Ga 43: -0.99 -1.28 -0.61; Ga 62: -0.47 2.00 -0.35; O 72: -1.63 1.74 1.03; O 130: 0.91 0.78 2.37; O 78: 1.93 -1.91 0.57; O 127: -1.99 -0.54 -1.96; O 166: 0.72 -0.57 -2.72; O 100: 0.80 2.08 -1.89; O 97: -0.10 -1.67 2.59; Ga 15: 1.98 0.75 -2.30; O 86: 0.84 2.97 0.57; O 85: -0.26 -2.83 -1.43; O 87: 3.23 0.19 -1.04; O 93: -2.26 -2.54 0.06; O 92: -1.57 2.59 -1.69; Ga 60: 1.18 -3.36 -0.46; Ga 63: -1.01 -0.12 -3.49; Ga 65: -1.12 2.22 2.79; Ga 35: 1.71 2.53 2.19; O 98: -3.92 0.25 0.72", "atoms": [{"line": "O 1s of atom 72", "is": "the most changed O within 4 Å", "neighbours_(and_how_many_O_each_metal_has)": "Ga at 1.82 Å (4 O), Ga at 1.89 Å (4 O), Ga at 2.12 Å (5 O)", "from_the_defect_Å": 2.59, "in_the_perfect_film": "Ga at 1.85 Å (5 O), Ga at 1.87 Å (4 O), Ga at 1.98 Å (5 O)", "moved_from_there_Å": 0.29, "initial-state_shift_in_r²SCAN_eV": -0.19, "of_which_the_change_from_the_perfect_film_eV": 0.36, "shift_with_the_hole_eV": {"r²SCAN": -0.41, "LAK": -0.42, "HSE06": -0.41}}, {"line": "Ga 2p of atom 36", "is": "a metal with a share of the trapped electrons", "neighbours": "O at 1.87, 1.91 and 1.94 Å; nearest metal Ga at 2.47 Å", "from_the_defect_Å": 1.45, "in_the_perfect_film": "O at 1.88, 1.91, 1.92, 1.92 and 2.06 Å; nearest metal Ga at 2.86 Å", "moved_from_there_Å": 0.6, "s_electrons_gained_in_r²SCAN": 0.12, "initial-state_shift_in_r²SCAN_eV": 0.41, "of_which_the_change_from_the_perfect_film_eV": 0.28, "shift_with_the_hole_eV": {"r²SCAN": -0.05, "LAK": -0.06, "HSE06": -0.04}}, {"line": "Ga 2p of atom 43", "is": "a metal with a share of the trapped electrons", "neighbours": "O at 1.84, 1.90 and 1.91 Å; nearest metal Ga at 2.47 Å", "from_the_defect_Å": 1.73, "in_the_perfect_film": "O at 1.82, 1.85, 1.85 and 1.88 Å; nearest metal Ga at 2.88 Å", "moved_from_there_Å": 0.16, "s_electrons_gained_in_r²SCAN": 0.08, "initial-state_shift_in_r²SCAN_eV": 0.03, "of_which_the_change_from_the_perfect_film_eV": -0.01, "shift_with_the_hole_eV": {"r²SCAN": -0.45, "LAK": -0.48, "HSE06": -0.48}}], "other_atoms_within_4_Å": {"columns": "the atom (and its neighbours), its distance from the defect in Å, its initial-state shift in r²SCAN, and the change in that from the perfect film, in eV", "rows": ["Ga 62 (4 O, was 5 O) 2.09 0.46 0.55", "O 130 (Ga3) 2.65 0.08 0.22", "O 78 (Ga3) 2.77 0.25 0.03", "O 127 (Ga3) 2.85 0.07 0.00", "O 166 (Ga3) 2.87 0.55 0.02", "O 100 (Ga3, was Ga4) 2.92 0.29 0.21", "O 97 (Ga3) 3.08 0.24 0.02", "Ga 15 (4 O) 3.13 0.37 0.02", "O 86 (Ga3) 3.14 0.32 0.18", "O 85 (Ga3) 3.18 -0.23 -0.22", "O 87 (Ga3) 3.40 0.19 0.12", "O 93 (InGa2) 3.40 -0.14 -0.21", "O 92 (InGa2) 3.46 0.02 0.14", "Ga 60 (5 O) 3.59 -0.02 0.01", "Ga 63 (4 O) 3.63 0.15 0.00", "Ga 65 (4 O) 3.74 -0.16 0.09", "Ga 35 (5 O, was 4 O) 3.76 -0.26 -0.01", "O 98 (InGa2) 4.00 -0.33 0.10"]}, "initial-state_shifts_in_r²SCAN_of_the_cell's_107_O": {"mean_change_from_the_perfect_film_of_the_13_within_4_Å_eV": 0.07, "greatest_eV": {"here": 0.7, "at_the_same_sites_in_the_perfect_film": 0.7}, "number_over_+0.8_eV": {"here": 0, "at_the_same_sites_in_the_perfect_film": 0}}, "mean_seconds_for_one_hole_on_16_vCPUs,_with_the_last_two_starting_from_r²SCAN's_orbitals": {"the start in PBEsol": 307, "r²SCAN": 451, "LAK": 536, "HSE06": 2924}, "run_times": ["r²SCAN ground state, with core levels and field gradients, in VASP, 2 runs (179 to 180 atoms): 736 to 766 s each on 16 vCPUs (AMD EPYC).", "single points with a core hole in r²SCAN, then LAK, then HSE06, in VASP, 3 runs (179 atoms): 3,693 to 4,931 s each on 16 vCPUs (AMD EPYC, Intel Xeon).", "LAK ground state, with core levels and field gradients, in VASP (179 atoms): 892 s on 16 vCPUs (AMD EPYC).", "HSE06 ground state, with core levels and field gradients, in VASP (179 atoms): 3,301 s on 16 vCPUs (AMD EPYC)."]}